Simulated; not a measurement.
{"formula": "BaO", "space_group": "Fm-3m", "property": "an insulator's quasiparticle gap, with spin–orbit coupling", "method": {"name": "G₀W₀ with spin–orbit coupling, starting from the crystal as relaxed in r²SCAN", "program": "dft", "run_in": "G₀W₀ with spin–orbit coupling", "as_run": ["G₀W₀ from r²SCAN, by the DFT code, on the structure that r²SCAN relaxed in the DFT code, with the screening's full dependence on frequency and without phonons. Each band edge is then moved as spin–orbit coupling moves it in r²SCAN."], "by_quantity": ["band gap, least direct gap: G₀W₀ from r²SCAN, plus r²SCAN's shift by spin–orbit coupling"], "in_general": "One step of many-body perturbation theory corrects the band edges, usually r²SCAN's. With elements beyond Ni, each then moves as spin–orbit coupling moves it in r²SCAN. Excitons and phonons are left out. On 23 heavy-atom crystals it missed measured gaps by 0.2 eV on average and 0.9 at worst, mostly too wide. Beyond those, CsF's was 0.8 too narrow. Copper's filled d levels make gaps about 1 eV too narrow, probably partly because our basis is incomplete. The DFT code calculates the quasiparticle levels, and r²SCAN's with and without the coupling. Our own scripts extrapolate the first in plane waves and k-points, interpolate them onto the crystal's denser bands, and add the coupling's effect.", "caveats": ["No parameter was fitted to measurement, but r²SCAN is G₀W₀'s usual start here because it came nearest to measured gaps in tests, which may have included this crystal."]}, "notes": ["G₀W₀ from r²SCAN, by the DFT code, on the structure that r²SCAN relaxed in the DFT code, with the screening's full dependence on frequency and without phonons. Each band edge is then moved as spin–orbit coupling moves it in r²SCAN."], "structure": {"cell": {"a": 5.544}, "sites": [["Ba", "4a", 0, 0, 0], ["O", "4b", 0.5, 0.5, 0.5]], "relaxed_in": "r²SCAN", "starting_structure": "a measured one from the Crystallography Open Database"}, "values": {"band_gap_by_G₀W₀_plus_r²SCAN's_shift_by_spin–orbit_coupling_in_eV": 3.81, "least_direct_gap_by_G₀W₀_plus_r²SCAN's_shift_by_spin–orbit_coupling_in_eV": 3.81, "excess_of_the_least_direct_gap_over_the_band_gap_by_G₀W₀_plus_r²SCAN's_shift_by_spin–orbit_coupling_in_eV": 0}, "notes_on_the_results": {"notes": ["Band gap in G₀W₀, with spin–orbit coupling: 3.81 eV, direct, at X. Without the coupling the band gap is 3.84 eV. The steps and the error that follow are of that gap.", "In r²SCAN, G₀W₀'s two edge states lie 2.38 eV apart. With bare exact exchange in place of r²SCAN's exchange and correlation they would lie 11.0 eV apart, so screening takes back 7.2 eV. The quasiparticles' weights Z are 0.75 at the top and 0.84 at the bottom.", "Convergence: 128 k-points, with the screening and the empty bands cut off at 100 eV, give an unconverged 3.21 eV. Extrapolating the mesh, from 64 and 128 points, changes that by +0.02 eV. Extrapolating the basis, by runs with harder PAW files and cutoffs of up to 600 eV on a coarser mesh, changes it by +0.61 eV. The numerical error is about ±0.07 eV, mostly from the basis."], "on_the_method": {"caveats": ["The numerical error is about ±0.07 eV, mostly from the basis."], "uncertainty_of_the_calculation": {"band gap": "0.07 eV"}}}, "run_times": {"this_calculation": ["G₀W₀@r²SCAN quasiparticle energies with their ground state, 6 runs (2 atoms): from 2 s (2×2×2 k-mesh, 105 bands, 100 eV screening cutoff) to 92 s (2×2×2 k-mesh, 1,430 bands, 600 eV screening cutoff) on 4 vCPUs (Intel Xeon), summing to 2.5 min.", "r²SCAN single point with band energies (2 atoms, 6×6×6 k-mesh, bands at 9 k-points): 1 s on 4 vCPUs (Intel Xeon).", "r²SCAN+SOC single point with band energies (2 atoms, 6×6×6 k-mesh, with a search for the band edges over many further k-points): 5 s on 4 vCPUs (Intel Xeon).", "Together these used 10 vCPU-minutes."]}}